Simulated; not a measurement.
{"formula": "Sr3Ge2Si2", "space_group": "C2/m", "property": "relaxed structure and formation energy", "method": {"name": "r²SCAN", "program": "dft", "known_error": "On alloys and other crystals with few anions or none in our tests, it missed measured formation enthalpies by 0.05 eV per atom and volumes by 1.5% on average. Its competing phases and elements may have used any of our builds. Put on one zero, their energies agreed within 0.13 meV per atom in nine of ten, but about one magnetic run in fifty ended in another state."}, "notes": ["A learned potential took the relaxation's first steps, and DFT finished it. No distortion of lower symmetry was looked for, except any that an order of spins or orbitals brings, so the crystal may be unstable against one.", "The hull is built from a list of measured and predicted phases of these elements, in the same method. Most of those were relaxed by a learned potential and then loosely by DFT, which in a few left the potential's cell as it was.", "The states at the Fermi level are averaged over about 0.1 eV.", "A label such as Sr1 counts that element's sites, in the structure's order.", "The formation energy is relative to fcc Sr (ferromagnetic in r²SCAN, unlike the real metal; the moments lower that metal by about 8 meV per Sr atom), diamond Ge and diamond Si."], "values": {"formation_energy_eV_per_atom": -0.554, "energy_above_hull_meV_per_atom": 40, "cohesive_energy_eV_per_atom": 3.76, "band_gap_eV": 0.0, "states_at_fermi_level_per_eV_per_atom": 0.27, "unenhanced_sommerfeld_coefficient_mJ_per_K2_per_mol_of_atoms": 0.64, "density_g_per_cm3": 4.13, "volume_Å3_per_atom": 26.67, "magnetic_order": "none", "dimensions_of_bonding": 3, "is_polar": false, "nearest_neighbours_Å": {"Ge–Si": 2.41, "Sr–Si": 3.11}, "neighbours": {"Sr1": "6 Si (2 at 3.24 and 4 at 3.44 Å) and 4 Ge at 3.48 Å", "Sr2": "3 Si (1 at 3.11 and 2 at 3.25 Å), 5 Ge (2 at 3.21, 2 at 3.30 and 1 at 3.36 Å) and 3 Sr (1 at 3.67 and 2 at 3.93 Å)", "Ge": "1 Si at 2.41 Å, 1 Ge at 2.81 Å (Si–Ge–Ge 108°) and 7 Sr at 3.21 to 3.48 Å", "Si": "1 Ge at 2.41 Å, 2 Si at 2.58 Å and 6 Sr at 3.11 to 3.44 Å"}, "lowest_mixture_of_other_formulas": [{"formula": "SrGe", "space_group": "Cmcm", "share_of_atoms": 0.571, "formation_energy_eV_per_atom": -0.721, "structure_is_from": "the Materials Project"}, {"formula": "SrSi2", "space_group": "P4_132", "share_of_atoms": 0.429, "formation_energy_eV_per_atom": -0.424, "structure_is_from": "the Materials Project"}], "energy_above_that_mixture_meV_per_atom": 40}, "structure": {"cell": {"a": 11.45, "b": 4.584, "c": 8.022, "beta": 117.55}, "sites": [["Sr", "2a", 0, 0, 0], ["Sr", "4i", 0.1805, 0, 0.633], ["Ge", "4i", 0.4831, 0, 0.6627], ["Si", "4i", 0.302, 0, 0.0685]], "relaxed_in": "r²SCAN", "before_relaxation": {"source": "a calculated one from the Alexandria database", "space_group": "C2/m", "cell": {"a": 11.489, "b": 4.633, "c": 8.005, "beta": 117.33}, "sites": [["Sr", "2a", 0, 0, 0], ["Sr", "4i", 0.1806, 0, 0.6333], ["Ge", "4i", 0.4828, 0, 0.6624], ["Si", "4i", 0.2998, 0, 0.0673]]}}, "notes_on_the_results": {"notes": ["Another structure of this formula, one from OQMD in space group Immm, lies 3 meV per atom below the crystal, which counts as a tie, and its volume is about 2% smaller.", "No moments survive from a start with parallel spins.", "Its electrons could fill whole bands, but these overlap the next by at least 1.03 eV."]}, "run_times": {"relaxation_and_ground_state": ["The learned potential PET-MAD, first guess at the structure, which DFT may not use (7 atoms): 11 s on 4 vCPUs (AMD EPYC).", "r²SCAN single point, 3 runs (7 atoms): from 12 s (192 k-points, light settings) to 18 s (192 k-points, spin-polarised, light settings) on 4 vCPUs (Intel Xeon), summing to 44 s.", "r²SCAN single point (7 atoms, 480 k-points): 17 s on 16 vCPUs (Intel Xeon).", "r²SCAN relaxation, 2 runs (7 atoms): 10 s (192 k-points, 6 steps) and 12 s (480 k-points, 5 steps) on 16 vCPUs (AMD EPYC).", "r²SCAN single point with band energies (7 atoms, 240 k-points, bands at 339 k-points): 8 s on 16 vCPUs (AMD EPYC).", "Together these used 16 vCPU-minutes."]}}